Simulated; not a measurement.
{"formula": "MgCd2Te3", "space_group": "Cc", "property": "lattice thermal conductivity", "of": {"temperature_K": 300}, "method": {"name": "the phonons' Boltzmann equation with three-phonon, four-phonon and isotope scattering, and wave-like tunnelling between branches, on forces from r²SCAN+rVV10", "program": "The DFT code, phono3py 4.13 and FourPhonon 1.3, with our own scripts for the force constants", "known_error": "In our test of r²SCAN near 300 K on 44 crystals that are bonded in three dimensions, it lay typically 13% above single crystals' measured values and 50% above polycrystals', and one in ten was off by a factor of 2."}, "notes": ["Mg and Cd are ordered here on sites with like surroundings, over which a real sample may mix them at random. The conductivity is the ordered model's. Scattering by disorder is left out, so the disordered alloy's may be several times lower, above all where it mixes unlike masses.", "The conductivity is a mean over directions, for the perfect lattice as it is at 0 K, whether or not that survives to this temperature.", "The force constants were fitted to the forces in 142 randomly displaced supercells, with Born charges found by perturbation theory with r²SCAN.", "The strongest bonds set the cubic forces' share, which says little of a loosely held atom.", "The carriers' medians are weighted by the heat that each mode carries, and that of the free path needn't be the product of the other two. These medians follow whichever modes still carry the heat, so more scattering can raise them.", "Branches are counted from the lowest at each wavevector.", "The phonons' mesh has 810 wavevectors, and a listed mode's share of the heat is that of all its equivalent wavevectors together. The modes nearest Γ also stand for the longer waves that the mesh misses, so their shares, and those of the lowest frequencies, depend on the mesh. The four-phonon rates are sampled at random, so the lifetime and share of a mode that is scattered mostly that way can be far off.", "Tunnelling between branches is in the conductivity, and is left out of the shares of the heat and of the medians.", "The grains' walls are taken to scatter every phonon. The values by axis within one grain have the bulk crystal's tunnelling.", "This cell is nearly made up of copies of a smaller one, whose branches it folds together, so tunnelling's share isn't settled. In our test, on structures that a learned potential relaxed and with its forces, practically pure MgO, Si and AlN in cells of 16 to 64 atoms got 11 to 25% less conductivity than in their own cells, and up to 22% of it counted as tunnelling, against under 1%.", "An element's sites are numbered in the order in which the structure lists them.", "Wavevectors q are in the reciprocal axes of the conventional cell.", "The values leave out spin–orbit coupling.", "The remaining notes are on the crystal's structure and ground state.", "The gap in r²SCAN+rVV10 is typically 20 to 30% too narrow, by our tests.", "With spin–orbit coupling a gap in r²SCAN+rVV10 is usually too narrow, so it needn't be nearer the real one than the gap without."], "values": {"conductivity_W_per_m_K": 3.5, "conductivity_by_axis_W_per_m_K": {"a": 3.6, "b": 3.3, "c": 3.5}, "principal_conductivities_W_per_m_K": [3.3, 3.4, 3.6], "isotopically_pure_conductivity_W_per_m_K": 3.5, "conductivity_in_100_nm_grains_W_per_m_K": 1.6, "conductivity_by_axis_within_one_100_nm_grain_W_per_m_K": {"a": 1.6, "b": 1.5, "c": 1.6}, "frequency_below_which_heat_is_carried_in_100_nm_grains_cm-1": {"50%": 28, "90%": 78}, "percent_of_heat_by_the_lowest_three_branches_in_100_nm_grains": 59, "lattice_thermal_diffusivity_mm2_per_s": 3.0, "isochoric_heat_capacity_MJ_per_m3_K": 1.17, "heat_carriers": {"median_free_path_nm": 170, "median_speed_km_per_s": 1.6, "median_lifetime_ps": 96, "percent_of_heat_capacity_that_carries_half_the_heat": 0.51}, "frequency_below_which_heat_is_carried_cm-1": {"50%": 21, "90%": 51}, "percent_of_heat_by_frequency_cm-1": {"0 to 20": 48, "20 to 30": 30, "30 to 40": 7, "40 to 50": 4, "50 to 60": 3, "60 to 70": 2, "70 to 80": 2, "over 80": 4}, "percent_of_heat_by_branch": {"1": 30, "2": 30, "3": 21, "4": 2, "5": 2, "6": 1, "7 to 36": 15}, "modes_that_carry_the_most_heat": [{"branch": 3, "at": "q = (1/9, 0, 0)", "equivalent_wavevectors": 2, "frequency_cm-1": 19, "speed_km_per_s": 3.7, "lifetime_ps": 180, "percent_of_heat": 3.2}, {"branch": 3, "at": "q = (0, 1/5, 0)", "equivalent_wavevectors": 2, "frequency_cm-1": 17, "speed_km_per_s": 3.4, "lifetime_ps": 200, "percent_of_heat": 3.1}, {"branch": 3, "at": "q = (1/9, 1/5, 0)", "equivalent_wavevectors": 4, "frequency_cm-1": 23, "speed_km_per_s": 3.2, "lifetime_ps": 130, "percent_of_heat": 3.1}, {"branch": 3, "at": "q = (0, 0, 1/9)", "equivalent_wavevectors": 2, "frequency_cm-1": 18, "speed_km_per_s": 3.6, "lifetime_ps": 160, "percent_of_heat": 2.7}, {"branch": 3, "at": "q = (0, 1/5, 1/9)", "equivalent_wavevectors": 4, "frequency_cm-1": 23, "speed_km_per_s": 3.2, "lifetime_ps": 94, "percent_of_heat": 2.3}, {"branch": 3, "at": "q = (1/9, 0, −1/9)", "equivalent_wavevectors": 2, "frequency_cm-1": 18, "speed_km_per_s": 3.1, "lifetime_ps": 150, "percent_of_heat": 2.0}, {"branch": 2, "at": "q = (0, 1/5, 0)", "equivalent_wavevectors": 2, "frequency_cm-1": 11, "speed_km_per_s": 2.1, "lifetime_ps": 310, "percent_of_heat": 1.9}, {"branch": 2, "at": "q = (0, 1/5, 1/9)", "equivalent_wavevectors": 4, "frequency_cm-1": 13, "speed_km_per_s": 2.0, "lifetime_ps": 200, "percent_of_heat": 1.8}], "heat_capacity_weighted_anharmonic_linewidth_percent_of_frequency": 1.8, "cubic_forces_at_classical_thermal_displacements_percent_of_harmonic": 24, "four_phonon_percent_of_heat_carrying_phonons_scattering": 27, "tunnelling_percent_of_conductivity": null}, "structure": {"cell": {"a": 7.946, "b": 13.766, "c": 7.953, "beta": 109.47}, "sites": [["Mg", "4a", 0, 0.0829, 0], ["Cd", "4a", 0.0007, 0.2493, 0.5018], ["Cd", "4a", 0.0013, 0.4166, 0.0012], ["Te", "4a", 0.3715, 0.0836, 0.1244], ["Te", "4a", 0.3776, 0.2522, 0.6251], ["Te", "4a", 0.3784, 0.4189, 0.1291]], "relaxed_in": "r²SCAN+rVV10", "starting_structure": "a calculated one from the Alexandria database"}, "ground_state": {"method": "r²SCAN+rVV10", "program": "dft", "energy_above_hull_meV_per_atom": 2, "magnetic_order": "none"}, "notes_on_the_results": {"notes": ["The direction of the lowest principal value lies along b.", "The conductivity would be 42% higher without four-phonon scattering, and unchanged in the relaxation-time approximation.", "Our own correction for the longest sound waves, which phono3py's mesh samples poorly, gives 14% of the conductivity.", "Tunnelling isn't calculated again for the mean values without four-phonon scattering, with one isotope of each element and in grains, but is held at 0.10 W/(m K).", "By the fitted force constants, the lowest optical mode at Γ is 29 cm⁻¹, moving the atoms mostly along a, with 51% of its kinetic energy on Te (23% on Te3 and 16% on Te2) and 47% on Cd (25% on Cd2 and 22% on Cd1); and the lowest mode of the waves that double the cell, at q = (0, 0, 1/2), is 24 cm⁻¹, moving the atoms mostly along a, with 56% of its kinetic energy on Te (19% on Te3 and 19% on Te2) and 41% on Cd (21% on Cd1 and 21% on Cd2). Under 40 cm⁻¹ the fit can be off by tens of cm⁻¹, and can hide a weak instability.", "A separate calculation of its harmonic spectrum, by frozen waves, found no imaginary mode at its own wavevectors."]}, "run_times": {"this_property": ["Drawing of randomly displaced supercells: 2 s on 4 vCPUs (AMD EPYC).", "r²SCAN+rVV10 single point, 146 runs: from 8 s (36 atoms, 4 k-points) to 64 s (60 atoms, 12 k-points) on 16 vCPUs, summing to 51 min.", "r²SCAN DFPT permittivity and Born charges with their ground state (12 atoms, 36 k-points, 180-point k-mesh for the density and further k-points of its own for the field's response): 9 s on one H100 GPU.", "phono3py and FourPhonon, phonon Boltzmann transport with three-phonon scattering and randomly sampled four-phonon processes, after a fit of force constants to given forces (12 atoms, 810 three-phonon q-points): 8.0 min on 16 vCPUs (Intel Xeon).", "Together these used 16 vCPU-hours and 9 s of an H100."]}}